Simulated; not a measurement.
{"formula": "Ba2CaF8", "space_group": "Cm", "property": "phonon spectrum", "method": {"name": "harmonic phonons by finite displacements in r²SCAN", "program": "The DFT code for the forces and phonopy 4.13 for the interpolation, with our own scripts for the force constants and sums", "known_error": "In our tests of r²SCAN on magnetic insulators, mostly with a U, the highest optical frequency at Γ, without any longitudinal shift, was typically 1% from the measured one and at worst 35% (17 crystals), and the entropy, which lacks the spins' part, up to 22% too low (4)."}, "notes": ["The force constants are from frozen waves at 6 distinct wavevectors, on a superlattice that is at least 8 Å across.", "The LO–TO splitting is from Born charges and ε∞ found by perturbation theory with PBEsol, on the crystal as relaxed in PBEsol, so the longitudinal modes and the highest frequency are less sure than the rest.", "The optical frequencies at Γ are without the shift of the longitudinal modes.", "On a superlattice under 10 Å across the displacements may be off by 5% or more, since it has few of the long waves on which they rest.", "The sums over the modes are given whether or not the crystal survives to each temperature, and leave out anharmonicity, thermal expansion and the spins' part.", "An instability between the calculated wavevectors could be missed, as could a weak one to a uniform strain.", "The Debye temperature is that of a Debye spectrum with the same mean frequency, and can lie far from the usual one, which rests on the sound waves.", "The dispersion's lines are in the reciprocal axes of the conventional cell, and run from Γ up to the wave that doubles the primitive cell. A point with * is interpolated, which is least sure for the lowest branches, and can make a real mode imaginary. At ζ = 0 the longitudinal modes have their shift for that direction. On a superlattice under 10 Å across, a low mode with * can be off by half or more, as one was in our test of HfVGe.", "Wavevectors q are in the reciprocal axes of the conventional cell. After ≡ comes the shortest equivalent one.", "The remaining notes are on the crystal's structure and ground state.", "Where the moments lie on non-metals, the gap in r²SCAN can be far narrower than a hybrid functional's.", "r²SCAN can choose the wrong magnetic order, or give one to a crystal that really has none."], "caution": "The crystal's structure or ground state is in some doubt; see the notes after the results.", "structure": {"cell": {"a": 6.975, "b": 13.117, "c": 4.32, "beta": 121.5}, "sites": [["Ba", "4b", 0, 0.1659, 0], ["Ca", "2a", 0.449, 0, 0.8717], ["F", "2a", 0.2687, 0, 0.2197], ["F", "2a", 0.7816, 0, 0.9112], ["F", "4b", 0.012, 0.3215, 0.4846], ["F", "4b", 0.1953, 0.3589, 0.2685], ["F", "4b", 0.2399, 0.1449, 0.7045]], "relaxed_in": "r²SCAN", "starting_structure": "a calculated one from the Alexandria database"}, "values": {"has_imaginary_modes": false, "highest_frequency_cm-1": 403, "optical_frequencies_at_gamma_cm-1": [74, 86, 87, 105, 106, 118, 119, 132, 142, 147, 155, 159, 164, 174, 186, 193, 203, 206, 226, 243, 246, 258, 272, 287, 300, 339, 339, 354, 357, 361], "highest_longitudinal_frequency_at_gamma_cm-1": 396, "frequencies_at_zone_boundary_cm-1": {"q = (1, 0, 0) ≡ (0, 1, 0)": [45, 49, 60, 70, 79, 92, 100, 103, 115, 121, 126, 131, 147, 160, 160, 170, 182, 185, 192, 207, 218, 229, 245, 257, 262, 272, 286, 316, 341, 355, 357, 360, 403], "q = (1/2, 1/2, 0)": [54, 63, 70, 75, 82, 88, 101, 111, 113, 118, 134, 142, 144, 153, 164, 176, 177, 187, 198, 207, 216, 230, 242, 252, 265, 287, 291, 295, 336, 356, 361, 368, 383], "q = (0, 0, 1/2)": [60, 64, 83, 86, 93, 94, 108, 109, 119, 133, 139, 141, 147, 154, 167, 175, 188, 191, 208, 212, 216, 228, 237, 238, 254, 269, 310, 313, 334, 340, 345, 357, 363], "q = (1/2, 1/2, 1/2)": [60, 74, 82, 88, 98, 102, 109, 117, 124, 130, 136, 138, 147, 153, 160, 172, 177, 184, 192, 208, 225, 231, 237, 241, 250, 274, 293, 320, 328, 342, 349, 359, 369], "q = (1, 0, 1/2)": [60, 69, 73, 74, 95, 103, 120, 124, 127, 132, 134, 149, 153, 154, 168, 173, 180, 192, 200, 205, 219, 220, 232, 235, 256, 269, 296, 324, 334, 342, 344, 360, 362]}, "dispersion_cm-1": {"(ζ, 0, 0)": {"ζ = 0": [0, 0, 0, 74, 86, 87, 106, 108, 119, 120, 140, 147, 150, 155, 160, 164, 186, 191, 203, 206, 219, 226, 243, 254, 258, 272, 288, 300, 339, 354, 357, 360, 385], "ζ = 1/2*": [57, 62, 71, 74, 79, 88, 106, 109, 112, 119, 132, 139, 147, 159, 160, 169, 182, 188, 203, 206, 211, 233, 237, 257, 265, 283, 287, 301, 338, 356, 363, 365, 384], "ζ = 1": [45, 49, 60, 70, 79, 92, 100, 103, 115, 121, 126, 131, 147, 160, 160, 170, 182, 185, 192, 207, 218, 229, 245, 257, 262, 272, 286, 316, 341, 355, 357, 360, 403]}, "(0, ζ, 0)": {"ζ = 0": [0, 0, 0, 75, 87, 91, 105, 107, 118, 119, 132, 142, 155, 159, 164, 174, 179, 191, 193, 206, 222, 226, 246, 248, 262, 272, 287, 306, 339, 350, 354, 361, 396], "ζ = 1/2*": [24, 34, 51, 66, 89, 90, 102, 106, 117, 119, 128, 136, 153, 157, 160, 172, 180, 190, 194, 208, 218, 228, 245, 254, 260, 272, 286, 311, 340, 353, 357, 359, 399], "ζ = 1": [45, 49, 60, 70, 79, 92, 100, 103, 115, 121, 126, 131, 147, 160, 160, 170, 182, 185, 192, 207, 218, 229, 245, 257, 262, 272, 286, 316, 341, 355, 357, 360, 403]}, "(0, 0, ζ)": {"ζ = 0": [0, 0, 0, 74, 86, 100, 105, 106, 119, 119, 133, 145, 147, 155, 159, 170, 176, 186, 198, 203, 224, 241, 243, 258, 272, 275, 300, 318, 339, 346, 355, 357, 366], "ζ = 1/4*": [40, 45, 77, 80, 90, 93, 108, 109, 124, 129, 134, 143, 146, 153, 157, 177, 181, 184, 203, 204, 228, 232, 234, 243, 266, 272, 311, 316, 332, 345, 351, 357, 363], "ζ = 1/2": [60, 64, 83, 86, 93, 94, 108, 109, 119, 133, 139, 141, 147, 154, 167, 175, 188, 191, 208, 212, 216, 228, 237, 238, 254, 269, 310, 313, 334, 340, 345, 357, 363]}}, "density_of_states": {"bin_width_cm-1": 25, "percent_of_modes": [0, 2, 7, 9, 10, 11, 10, 9, 6, 8, 6, 4, 3, 6, 8, 1, 0]}, "mean_frequency_cm-1": 195, "mean_frequency_by_element_cm-1": {"Ba": 102, "Ca": 204, "F": 217}, "debye_temperature_of_the_mean_frequency_K": 374, "widest_gap_cm-1": 0, "zero_point_energy_meV_per_atom": 36.3, "vibrational_free_energy_meV_per_atom": {"50 K": 36, "100 K": 33, "200 K": 16, "298 K": -12, "600 K": -137, "1000 K": -362}, "vibrational_entropy_J_per_K_mol_atoms": {"50 K": 3.0, "100 K": 9.9, "200 K": 22.2, "298 K": 30.9, "600 K": 47.6, "1000 K": 60.1}, "isochoric_heat_capacity_J_per_K_mol_atoms": {"50 K": 6.2, "100 K": 14.0, "200 K": 20.8, "298 K": 22.9, "600 K": 24.4, "1000 K": 24.7}, "isochoric_specific_heat_at_298_K_J_per_g_K": 0.539, "mean_on_site_force_constant_N_per_m": {"Ba": 107, "Ca": 117, "F": 62}, "rms_displacement_along_one_axis_at_298_K_Å": {"Ba": 0.1, "Ca": 0.106, "F": 0.134}, "rms_displacement_along_one_axis_at_0_K_Å": {"Ba": 0.039, "Ca": 0.052, "F": 0.071}, "rms_displacement_by_axis_at_298_K_Å": {"Ba": {"a": 0.102, "b": 0.099, "c": 0.097}, "Ca": {"a": 0.098, "b": 0.099, "c": 0.122}, "F": {"a": 0.131, "b": 0.133, "c": 0.136}}}, "ground_state": {"method": "r²SCAN", "program": "dft", "energy_above_hull_meV_per_atom": 51, "magnetic_order": "ferromagnetic", "kind_of_order_is_decided_in_this_method": false}, "notes_on_the_results": {"notes": ["The zone's boundary is listed only where a wave doubles the cell. The softest mode there has 52% of its kinetic energy on Ba, 32% on F and 16% on Ca, and moves the atoms mostly along c. Ca moves furthest.", "The spectrum has no gap wider than 6 cm⁻¹.", "The forces are those of its calculated ferromagnetic order at 0 K.", "The remaining notes are on the crystal's structure and ground state.", "The magnetic order is undecided, since the lowest states are too close to rank with confidence."]}, "run_times": {"this_property": ["r²SCAN single point, 157 runs (spin-polarised): from 8 s (11 atoms, 160 k-points) to 57 s (22 atoms, 80 k-points) on 16 vCPUs, summing to 71 min.", "PBEsol single point, 2 runs (11 atoms, spin-polarised): 15 s (63 k-points) and 39 s (240 k-points) on 4 vCPUs (Intel Xeon).", "PBEsol relaxation (11 atoms, 135 k-points, spin-polarised, 8 steps): 13 s on 16 vCPUs (AMD EPYC).", "PBEsol single point with band energies, 3 runs (11 atoms, 240 k-points, spin-polarised): from 13 s (bands at 17 k-points) to 34 s (bands at 250 k-points) on 16 vCPUs (Intel Xeon), summing to 77 s.", "PBEsol DFPT permittivity and Born charges with their ground state (11 atoms, 240 k-points, further k-points of its own for the field's response, spin-polarised): 37 s on 16 vCPUs (AMD EPYC).", "phonopy, phonon spectrum and thermal properties from given force constants (11 atoms): 5 s on 4 vCPUs (AMD EPYC).", "phonopy, phonon density of states from given force constants (11 atoms): 3 s on 4 vCPUs (AMD EPYC).", "phonopy, phonon dispersion from given force constants (11 atoms): 2 s on 4 vCPUs (AMD EPYC).", "Together these used 20 vCPU-hours."]}}